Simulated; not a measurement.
{"formula": "AuIn3Sn2S8", "space_group": "R3m", "property": "Mössbauer parameters", "of": {"nucleus": "119Sn"}, "method": {"name": "r²SCAN", "program": "dft", "known_error": "In our tests its isomer shifts missed 27 measured ones by 0.12 mm/s on average, and its splittings were typically a quarter off, and too large for tin(II)."}, "notes": ["The parameters are for atoms at rest. Velocities are for the γ ray of 23.87 keV. The splitting has the sign of eQVzz, for the excited level's tabulated quadrupole moment Q of −132 mb (Stone, IAEA, INDC(NDS)-0833, 2021). A site's number counts its element's sites in the structure's order.", "The isomer shift is against CaSnO₃ or SnO₂, from the density at the nucleus by a straight line that is fitted to the measured shifts of 27 sites. How well it ranks similar crystals hasn't been tested.", "Spin–orbit coupling is left out, which can move the gradients at and beside Au, In and Sn. In our tests it moved some heavy elements' by next to nothing, and Bi's in Bi₂Se₃ by over half."], "caution": "The crystal's structure or ground state is in some doubt; see the notes after the results.", "values": {"sites": {"Sn1": {"isomer_shift_mm_per_s": 1.48, "quadrupole_splitting_mm_per_s": 0.27, "Vzz_1e21_V_per_m2": -3.21, "asymmetry": 0, "Vzz_axis": "along c"}, "Sn2": {"isomer_shift_mm_per_s": 3.6, "quadrupole_splitting_mm_per_s": 0.09, "Vzz_1e21_V_per_m2": -1.08, "asymmetry": 0, "Vzz_axis": "along c (towards a neighbouring S)"}}, "mean_isomer_shift_mm_per_s": 2.54}, "structure": {"cell": {"a": 7.955, "c": 18.113}, "sites": [["Au", "3a", 0, 0, 0], ["In", "9b", 0.1644, 0.8356, 0.2125], ["Sn", "3a", 0, 0, 0.372], ["Sn", "3a", 0, 0, 0.7736], ["S", "3a", 0, 0, 0.1369], ["S", "3a", 0, 0, 0.6264], ["S", "9b", 0.1431, 0.8569, 0.4613], ["S", "9b", 0.1765, 0.8235, 0.9581]], "relaxed_in": "r²SCAN", "starting_structure": "a calculated one from the Alexandria database"}, "ground_state": {"method": "r²SCAN", "program": "dft", "energy_above_hull_meV_per_atom": 85, "magnetic_order": "none"}, "notes_on_the_results": {"notes": ["By Löwdin's projections, Sn1's valence shell holds 1.23 s and 1.95 p electrons, of which the p orbital along the axis of Vzz holds 0.66 electrons, and the two across it 0.64 each on average; Sn2's valence shell holds 1.80 s and 1.66 p electrons, of which the p orbital along the axis of Vzz holds 0.58 electrons, and the two across it 0.54 each on average. These counts move charge from anions to cations, so they compare only between sites with like neighbours, and to about 0.03 electron. In our tests an imbalance of under 0.2 electron followed the gradient poorly. In a few test crystals an s electron was worth about +3.6 mm/s of shift, and a p electron −0.4.", "The remaining notes are on the crystal's structure and ground state.", "The ground state's bands, in r²SCAN, touch or overlap only slightly, and that functional can close a real gap."]}, "run_times": {"this_property": ["r²SCAN single point with electric field gradients, 2 runs (14 atoms): 13 s (7×7×7 k-mesh) and 21 s (676 k-points) on 16 vCPUs (AMD EPYC).", "r²SCAN single point (14 atoms, 7×7×7 k-mesh): 19 s on 16 vCPUs (AMD EPYC).", "Together these used 14 vCPU-minutes."]}}